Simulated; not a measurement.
{"formula": "CaAl4Si2O10(OH)2", "space_group": "Cc", "property": "Seebeck coefficient against doping and temperature", "of": {"carriers": "electrons"}, "method": {"name": "Boltzmann equation at a constant relaxation time, on HSE06's bands with spin–orbit coupling, as our own script fitted them to its levels and r²SCAN's", "program": "The DFT code and BoltzTraP2 26.3.1", "known_error": "In our only tests with gaps over 1 eV in r²SCAN, on three oxides and TiCoSb, whose gaps reach 2.2 eV, it fell short of all 14 measured coefficients, typically by a third. Our checks add no k-points between the lines that a note describes, so a value can occasionally be off by several times what they show, above all where many bands cross near an edge, as in a supercell."}, "notes": ["Each mass is that of one parabolic band with as many electrons and the same conductivity or Seebeck coefficient.", "The values without an axis are for grains of all orientations side by side. In so low a symmetry the axes are the conductivity's principal ones, which are found anew at each doping and temperature.", "While one sign of carrier conducts, the coefficient depends on how the relaxation time changes with energy, and not on its length. The second set of values has scattering in proportion to the density of states, which in doped crystals missed measurements by more, nearly always falling short, and sometimes had the wrong sign.", "The highest power factor is sought among the dopings of 10¹⁷ to 10²¹ per cm³ that give the coefficient the carriers' own sign, and leave the Fermi level within 0.5 eV of the gap.", "Doping only moves the Fermi level in the static crystal's bands, which is crude at 10²¹ per cm³. Phonon drag and polarons are left out, and whether the crystal can be so doped or so heated isn't calculated.", "The remaining notes are on the crystal's structure and ground state.", "The gap in r²SCAN is typically 20 to 30% too narrow, by our tests."], "values": {"net_doping_per_cm3": [1e+18, 1e+19, 1e+20, 1e+21], "seebeck_coefficient_microvolt_per_K": {"300 K": [-386, -198, -59, null], "600 K": [-476, -281, -110, null], "900 K": [-528, -332, -150, null]}, "seebeck_coefficient_with_scattering_by_density_of_states_microvolt_per_K": {"300 K": [-340, -157, -37, null], "600 K": [-429, -236, -76, null], "900 K": [-480, -284, -109, null]}, "seebeck_coefficient_by_axis_microvolt_per_K": {"best conducting": {"300 K": [-386, -198, null, null], "600 K": [-477, -282, -112, null], "900 K": [-531, -334, -153, null]}, "second": {"300 K": [-386, -198, -61, null], "600 K": [-477, -282, -112, null], "900 K": [-531, -334, -153, null]}, "third": {"300 K": [-386, -197, -55, null], "600 K": [-473, -278, -104, null], "900 K": [-523, -326, -144, null]}}, "conductivity_over_relaxation_time_1e18_per_ohm_m_s": {"300 K": [0.064, 0.63, 6.1, null], "600 K": [0.062, 0.62, 5.9, null], "900 K": [0.06, 0.6, 5.8, null]}, "conductivity_over_relaxation_time_by_axis_1e18_per_ohm_m_s": {"best conducting": {"300 K": [0.065, 0.65, 6.2, null], "600 K": [0.064, 0.63, 6.1, null], "900 K": [0.062, 0.62, 6.0, null]}, "second": {"300 K": [0.065, 0.64, 6.2, null], "600 K": [0.063, 0.63, 6.1, null], "900 K": [0.062, 0.61, 6.0, null]}, "third": {"300 K": [0.061, 0.61, 5.8, null], "600 K": [0.059, 0.59, 5.5, null], "900 K": [0.056, 0.56, 5.3, null]}}, "fermi_level_above_the_conduction_band_bottom_eV": {"300 K": [-0.05, 0.02, 0.17, null], "600 K": [-0.15, -0.03, 0.16, null], "900 K": [-0.28, -0.1, 0.14, null]}, "conductivity_mass_in_electron_masses": {"300 K": [0.44, 0.45, 0.46, null], "600 K": [0.45, 0.46, 0.48, null], "900 K": [0.47, 0.47, 0.49, null]}, "seebeck_mass_in_electron_masses": {"300 K": [0.43, 0.44, 0.43, null], "600 K": [0.44, 0.44, 0.44, null], "900 K": [0.44, 0.44, 0.44, null]}, "highest_power_factor_over_relaxation_time_1e10_W_per_m_K2_s": {"300 K": 2.8, "600 K": 7.4, "900 K": 13}, "doping_at_that_power_factor_per_cm3": {"300 K": 3e+19, "600 K": 6e+19, "900 K": 1e+20}, "seebeck_coefficient_at_that_power_factor_microvolt_per_K": {"300 K": -130, "600 K": -139, "900 K": -137}, "gap_of_these_bands_eV": 6.6}, "structure": {"cell": {"a": 5.101, "b": 8.834, "c": 19.166, "beta": 95.6}, "sites": [["Ca", "4a", -0.0005, 0.0948, 0.0001], ["Al", "4a", 0.0359, 0.429, 0.1081], ["Al", "4a", 0.2504, 0.0828, 0.7502], ["Al", "4a", 0.2488, 0.4157, 0.75], ["Al", "4a", 0.4519, 0.2579, 0.8921], ["H", "4a", 0.1362, 0.1602, 0.1913], ["H", "4a", 0.3612, 0.3422, 0.3091], ["Si", "4a", 0.0452, 0.2415, 0.6049], ["Si", "4a", 0.4641, 0.0725, 0.3953], ["O", "4a", 0.038, 0.4463, 0.1976], ["O", "4a", 0.0453, 0.0668, 0.1982], ["O", "4a", 0.105, 0.245, 0.6897], ["O", "4a", 0.1371, 0.4008, 0.5714], ["O", "4a", 0.2106, 0.107, 0.5704], ["O", "4a", 0.2311, 0.2797, 0.0807], ["O", "4a", 0.2662, 0.3988, 0.9301], ["O", "4a", 0.2883, 0.2144, 0.4195], ["O", "4a", 0.3608, 0.0839, 0.9285], ["O", "4a", 0.3792, 0.2512, 0.8026], ["O", "4a", 0.4518, 0.4356, 0.3021], ["O", "4a", 0.4551, 0.0602, 0.3106]], "relaxed_in": "r²SCAN", "starting_structure": "a calculated one from the Materials Project"}, "ground_state": {"method": "r²SCAN", "program": "dft", "energy_above_hull_meV_per_atom": 0, "magnetic_order": "none"}, "notes_on_the_results": {"notes": ["The bands are r²SCAN's, corrected by a fit to HSE06's own levels at 36 k-points. Near the edges the fit misses a point that is left out of it by about 2 meV, on average.", "The bands have a gap of 6.60 eV, against a gap of 5.50 eV in r²SCAN with spin–orbit coupling.", "The sums count the calculated bands' states within 1.2 eV of the band edges, with BoltzTraP2's limit on the Fermi function's argument (fd._FD_XMAX) set to 60. For the second set, our script finds the mean squared velocity at each energy in bins of 0.005 meV, on up to eight randomly shifted k-meshes.", "BoltzTraP2 interpolated the bands from 894 k-points that symmetry leaves distinct, and misses further points near the edges by about 1 meV. The crystal's lattice planes lie up to 19.1 Å apart, so each k-point near a band edge was put on a line of 16 across the zone, at right angles to those planes. As a check, the sums were repeated with lines of half as many, and with a Fourier series that is smoother from one line to the next, each time with other random shifts. That changes the given tables of Seebeck coefficients and conductivities by 5% or less, with a coefficient's size taken as at least 86 μV/K and at most 500. Any that it changes by over 5%, or doesn't give, is null, as is an axis's coefficient wherever its conductivity is. So is any mass or power factor that rests on one, or itself changes by over 10%, or whose best doping isn't settled.", "A Seebeck coefficient is also null where the Fermi level would lie over 0.5 eV beyond the gap, which wasn't calculated."]}, "run_times": {"this_property": ["r²SCAN+SOC single point with band energies, 5 runs (42 atoms, 24 k-points): from 17 s (bands at 5 k-points) to 2.5 min (bands at 67 k-points) on 16 vCPUs, summing to 5.8 min.", "Gaussian-process model of a hybrid's correction to the bands, 3 runs: 1 to 2 s each on 4 vCPUs (Intel Xeon), summing to 4 s.", "HSE06+SOC single point with band energies, 5 runs (42 atoms, 12 k-points, bands at 6 k-points, light settings): 2.9 to 4.5 min each on 32 vCPUs (Intel Xeon), summing to 18 min.", "r²SCAN+SOC single point with band energies, 11 runs (42 atoms, 24 k-points): from 2.9 min to 8.8 min (both of those: bands at 70 k-points) on 16 vCPUs (Intel Xeon), summing to 61 min.", "BoltzTraP2, band interpolation and Boltzmann transport, 3 runs (42 atoms, 34 bands): from 43 s (454 irreducible k-points) to 2.2 min (894 irreducible k-points) on 4 vCPUs (AMD EPYC), summing to 4.6 min.", "Together these used 28 vCPU-hours."]}}